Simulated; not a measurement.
{"formula": "Hg3Sb2At2", "space_group": "P-1", "property": "Mössbauer parameters", "of": {"nucleus": "121Sb"}, "method": {"name": "r²SCAN+rVV10", "program": "dft", "known_error": "In our tests its isomer shifts missed 16 measured ones by 0.5 mm/s on average, and its quadrupole couplings missed 83 measured ones of various elements, three of them Sb's, by 10% in the median."}, "notes": ["The parameters are for atoms at rest. Velocities are for the γ ray of 37.13 keV. The coupling is eQVzz, for the ground level's tabulated quadrupole moment Q of −543 mb (Stone, IAEA, INDC(NDS)-0833, 2021).", "The isomer shift is against InSb, from the density at the nucleus by a straight line that is fitted to the measured shifts of 16 sites. In our tests that line put InSb itself at +0.47 mm/s, and not at zero. How well it ranks similar crystals hasn't been tested.", "Spin–orbit coupling is left out, which can move the gradients at and beside Hg, Sb and At. In our tests it moved some heavy elements' by next to nothing, and Bi's in Bi₂Se₃ by over half.", "The remaining notes are on the crystal's structure and ground state.", "Nearly all the compounds of At from which the hull is built are copies of like elements' compounds, so a missing competing phase is likelier than usual.", "Spin–orbit coupling, left out unless a result names it, is strong in At. In our r²SCAN tests it raised four astatides' formation energies by 0.2 eV per At atom, lowered KAtF₄'s by as much, and narrowed the astatides' gaps by up to 0.9 eV."], "caution": "The crystal's structure or ground state is in some doubt; see the notes after the results.", "values": {"sites": {"Sb": {"isomer_shift_mm_per_s": -2.2, "quadrupole_coupling_mm_per_s": 7.82, "Vzz_1e21_V_per_m2": -17.8, "asymmetry": 0.74, "Vzz_axis": "at 77° to its shortest bond (to Hg)"}}}, "structure": {"cell": {"a": 4.613, "b": 6.675, "c": 9.248, "alpha": 97.57, "beta": 120.29, "gamma": 93.79}, "sites": [["Hg", "1a", 0, 0, 0], ["Hg", "2i", 0.1731, 0.7087, 0.3593], ["Sb", "2i", 0.2898, 0.6557, 0.0997], ["At", "2i", 0.1415, 0.7874, 0.6623]], "relaxed_in": "r²SCAN+rVV10", "starting_structure": "a guess, made by putting other elements into another crystal's structure, with its cell estimated from like compounds, by learned potentials and a fit to DFT's volumes"}, "ground_state": {"method": "r²SCAN+rVV10", "program": "dft", "energy_above_hull_meV_per_atom": 19, "magnetic_order": "none"}, "notes_on_the_results": {"notes": ["By Löwdin's projections, Sb's valence shell holds 1.86 s and 3.57 p electrons, of which the p orbital along the axis of Vzz holds 1.37 electrons, and the two across it 1.10 each on average. These counts move charge from anions to cations, so they compare only between sites with like neighbours, and to about 0.03 electron. In our tests such counts followed large changes of a gradient, but not always those of about 10%. In a few test crystals an s electron was worth about −19 mm/s of shift, and a p electron +1.", "The remaining notes are on the crystal's structure and ground state.", "The crystal's relaxation moved far from the starting structure.", "In r²SCAN+rVV10, a gap as narrow as this crystal's is often half the real one, or less."]}, "run_times": {"this_property": ["r²SCAN+rVV10 single point with electric field gradients (7 atoms, 160 k-points): 14 s on 16 vCPUs (Intel Xeon).", "r²SCAN+rVV10 single point (7 atoms, 160 k-points): 21 s on 16 vCPUs (Intel Xeon).", "Together these used 9.3 vCPU-minutes."]}}